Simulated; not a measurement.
{"formula": "CeC2", "space_group": "I4/mmm", "property": "relaxed structure and ground state", "method": {"name": "PBEsol", "program": "VASP 6.6.1", "in_general": "The crystal is relaxed with density functional theory in VASP, a plane-wave PAW code, using PBEsol, a GGA functional, with spin. DFT starts from a learned potential's guess (PET-MAD or PET-OMat) where that lies near the starting structure, and from the starting structure too where the guess goes far. A few collinear magnetic orders are tried wherever a moment survives, and the relaxation keeps the starting symmetry unless such an order lowers it. All this is at 0 K, for perfectly ordered crystals, without zero-point energy, spin–orbit coupling, a Hubbard U or long-range dispersion forces. VASP gives the energies, forces and stresses, and our own optimiser moves the atoms and the cell, with the stress corrected for the finite cutoff."}, "notes": ["Ce's 4f electrons are in the valence. Functionals often place such levels poorly, and we haven't tested PBEsol on them."], "values": {"volume_Å3_per_atom": 14.33, "density_g_per_cm3": 6.34, "formation_energy_eV_per_atom": -0.12, "band_gap_eV": 0.0, "magnetic_order": "none"}, "structure": {"cell": {"a": 3.707, "c": 6.254}, "sites": [["Ce", "2a", 0, 0, 0], ["C", "4e", 0, 0, 0.395]], "relaxed_in": "PBEsol", "starting_structure": "a measured one from the Crystallography Open Database", "before_relaxation": {"space_group": "I4/mmm", "cell": {"a": 3.875, "c": 6.477}, "sites": [["Ce", "2a", 0, 0, 0], ["C", "4e", 0, 0, 0.4011]]}}, "measured": ["Measured at an unlisted temperature: a = 3.875 Å and c = 6.477 Å (Atoji, Journal of Chemical Physics 46, 1891, 1967; COD 1528322). The relaxed volume is 11.6% smaller. In the measured cell, the relaxed fractional coordinates put every atom within 0.04 Å of its measured place. One C atom's nearest C in the measured crystal lies at 1.28 Å, and in the relaxed one those two lie 1.31 Å apart. Either the calculation or the measurement may be at fault, since published coordinates are often much less sure than the cell."], "notes_on_the_results": {"notes": ["Relaxed CeC₂: space group I4/mmm, 3 atoms in the primitive cell, 14.33 Å³ per atom, 6.34 g/cm³", "Neighbours: Ce has 10 C (2 at 2.47 and 8 at 2.70 Å) and 4 Ce at 3.71 Å. C has 1 C at 1.31 Å and 5 Ce (1 at 2.47 and 4 at 2.70 Å).", "Formation energy: −0.120 eV per atom, from fcc Ce (space group Fm-3m) and graphite (space group P6_3/mmc).", "Magnetism: no moments. No lower state came from starting with parallel spins.", "Band gap (PBEsol): none, so it is a metal. The density of states at the Fermi level, averaged over about 0.1 eV, is 1.09 per eV per atom."]}, "run_times": {"this_calculation": ["VASP, PBEsol single point, 3 runs (3 atoms, light settings): from 9 s (576 k-points) to 20 s (5×5×5 k-mesh, spin-polarised) on 16 vCPUs, summing to 44 s.", "The learned potential PET-OMat, finite-difference Hessian to precondition DFT's relaxation, 2 runs (3 atoms): 11 to 12 s each on 4 vCPUs (AMD EPYC).", "VASP, PBEsol relaxation, 2 runs (3 atoms): 46 s (432 k-points, 4 steps) and 47 s (2,400 k-points, 3 steps) on 16 vCPUs (AMD EPYC).", "VASP, PBEsol single point with band energies (3 atoms, 1,024 k-points, bands at 219 k-points): 11 s on 16 vCPUs (AMD EPYC).", "Together these used 41 vCPU-minutes."]}}